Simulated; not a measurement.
{"formula": "La6Ru2Zn", "space_group": "C2/m", "property": "electric field gradients and quadrupole couplings", "method": {"name": "r²SCAN", "program": "dft", "known_error": "In our tests on 74 crystals, 83 quadrupole couplings of various elements lay typically 10% from the measured ones, and within 25% four times in five, though small ones can be far off."}, "notes": ["The gradients are for atoms at rest. Vzz is the tensor's principal value of largest size. A coupling is the size of eQVzz/h, for the isotope's tabulated quadrupole moment Q (Stone, IAEA, INDC(NDS)-0833, 2021). A site's number counts its element's sites in the structure's order."], "caution": "Some of these results are doubtful; see the notes after them.", "structure": {"cell": {"a": 6.526, "b": 10.672, "c": 7.644, "beta": 96.59}, "sites": [["La", "4i", 0.2287, 0, 0.8847], ["La", "8j", 0.19, 0.3169, 0.7107], ["Ru", "4g", 0, 0.2455, 0], ["Zn", "2c", 0, 0, 0.5]], "relaxed_in": "r²SCAN", "starting_structure": "a calculated one from the Alexandria database"}, "values": {"sites": {"La1": {"Vzz_1e21_V_per_m2": 8.02, "asymmetry": 0.48, "Vzz_axis": "at 34° to its shortest bond (to Zn)", "isotope": "139La", "quadrupole_coupling_size_MHz": 40.0, "highest_NQR_line_MHz": 8.36}, "La2": {"Vzz_1e21_V_per_m2": -8.68, "asymmetry": 0.42, "Vzz_axis": "at 35° to its shortest bond (to Ru)", "isotope": "139La", "quadrupole_coupling_size_MHz": 43.2, "highest_NQR_line_MHz": 9.1}, "Ru": {"Vzz_1e21_V_per_m2": 12.5, "asymmetry": 0.21, "isotope": "101Ru", "quadrupole_coupling_size_MHz": 139, "highest_NQR_line_MHz": 41.3}, "Zn": {"Vzz_1e21_V_per_m2": -1.82, "asymmetry": 0.76, "isotope": "67Zn", "quadrupole_coupling_size_MHz": 5.36, "highest_NQR_line_MHz": 1.48}}}, "ground_state": {"method": "r²SCAN", "program": "dft", "energy_above_hull_meV_per_atom": 87, "magnetic_order": "none"}, "notes_on_the_results": {"notes": ["At Ru and Zn, a coarser mesh of k-points may change the gradient by up to a quarter, or by 0.04 × 10²¹ V/m² where it is small."]}, "run_times": {"this_property": ["r²SCAN single point with electric field gradients, 2 runs (9 atoms): 31 s (720 k-points) and 42 s (1,600 k-points) on 16 vCPUs."]}}